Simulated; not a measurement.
{"formula": "AgSbSe2F6", "space_group": "C2/c", "property": "orbital make-up of the electronic states", "method": {"name": "r²SCAN, with Löwdin's projections of the states", "program": "our DFT code", "known_error": "In our tests on 61 crystals, our DFT code and VASP agreed within 0.05 eV on a centre and 1 point on a share nine times in ten, but another choice of orbitals often changes a share by 10 to 60% of itself, and typically moves a centre by 0.1 eV, or by 0.3 for an early metal's d and 0.7 for a metal's p."}, "notes": ["Our DFT code projects the states on free atoms' orbitals, made orthogonal by Löwdin's method, and our own script averages over energy, so counts and shares are approximate.", "A shell's centre is the mean energy of the middle 80% of its filled states, over all its element's atoms, and its marks are the means around their 10% and 90% points. Its count includes its share of the bonds, so a formally empty shell has one too.", "What a shell has below the lowest energy that is counted, as in the 2s bands of N, O and F, is left out, so its count can be short.", "Energies are from the valence-band top, and states are counted down to −12 eV, or −17 for Sb 5s. A shell may have gaps between its marks, so its centre is a mean and needn't be a level. Weight in a distant band can pull a mark far out, and the centre too.", "The shares of the highest filled and the lowest empty state are means over any states that are degenerate with them. Those within 0.3 eV can differ, since a flatter band nearby can outweigh that state.", "The rest of the states lies in shells that aren't named, such as most elements' outer s, or in no orbital, as between the atoms. At the lowest empty state it is so large that the named shells are a poor description. Most metals' empty p shells aren't projected on, so their neighbours' counts and shares take in part of that weight.", "These states are calculated without spin–orbit coupling, which would split Sb 5p and Se 4p.", "The remaining notes are on the crystal's structure and ground state.", "r²SCAN puts Cu's and Ag's filled d levels too high, so such a compound's gap is typically 1 to 2 eV too narrow, and can close."], "structure": {"cell": {"a": 21.846, "b": 10.665, "c": 10.721, "beta": 118.8}, "sites": [["Ag", "4e", 0, 0.026, 0.25], ["Ag", "8f", 0.1686, 0.4756, 0.6555], ["Sb", "4c", 0.25, 0.25, 0], ["Sb", "4d", 0.25, 0.25, 0.5], ["Sb", "4e", 0, 0.4749, 0.25], ["Se", "8f", 0.0461, 0.1727, 0.6067], ["Se", "8f", 0.0673, 0.1616, 0.0873], ["Se", "8f", 0.1045, 0.0285, 0.5332], ["F", "4e", 0, 0.2974, 0.25], ["F", "4e", 0, 0.6524, 0.25], ["F", "8f", 0.0519, 0.4764, 0.4518], ["F", "8f", 0.0846, 0.474, 0.2407], ["F", "8f", 0.1653, 0.2874, 0.5024], ["F", "8f", 0.1694, 0.1514, 0.8953], ["F", "8f", 0.1931, 0.3803, 0.0102], ["F", "8f", 0.2056, 0.1182, 0.3692], ["F", "8f", 0.2251, 0.3644, 0.3469], ["F", "8f", 0.2397, 0.3202, 0.8277]], "relaxed_in": "r²SCAN", "starting_structure": "a measured one from the Crystallography Open Database"}, "values": {"filled_shells": {"Ag 4d": {"electrons_per_atom": 9.9, "centre_eV": -1.75, "lower_mark_eV": -3.3, "upper_mark_eV": -1.2}, "Sb 5s": {"electrons_per_atom": 0.6, "centre_eV": -10.28, "lower_mark_eV": -10.4, "upper_mark_eV": -9.9}, "Sb 5p": {"electrons_per_atom": 0.8, "centre_eV": -7.12, "lower_mark_eV": -7.5, "upper_mark_eV": -5.5}, "Se 4p": {"electrons_per_atom": 3.9, "centre_eV": -2.79, "lower_mark_eV": -5.7, "upper_mark_eV": -0.4}, "F 2p": {"electrons_per_atom": 5.6, "centre_eV": -5.06, "lower_mark_eV": -7.4, "upper_mark_eV": -4.0}}, "shares_within_0.3_eV_of_the_valence_band_top_percent": {"Se 4p": 77, "Ag 4d": 19, "F 2p": 1, "the rest": 3}, "shares_within_0.3_eV_of_the_conduction_band_bottom_percent": {"Se 4p": 35, "Sb 5s": 22, "F 2p": 14, "Sb 5p": 1, "the rest": 28}, "shares_of_the_highest_filled_state_percent": {"Se 4p": 78, "Ag 4d": 20, "F 2p": 1, "the rest": 2}, "shares_of_the_lowest_empty_state_percent": {"Sb 5s": 32, "F 2p": 20, "Se 4p": 2, "the rest": 46}}, "ground_state": {"method": "r²SCAN", "program": "our DFT code", "energy_above_hull_meV_per_atom": 0, "magnetic_order": "none"}, "run_times": {"this_property": ["Our DFT code, r²SCAN single point with density of states (60 atoms, 3×3×3 k-mesh, 6×6×6 k-mesh for the density of states): 6.0 min on 16 vCPUs (AMD EPYC)."]}}